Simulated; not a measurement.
{"formula": "ZnIn2Se2S2", "space_group": "P1", "property": "electronic permittivity and Born charges", "method": {"name": "HSE06 perturbation theory, with the ions held, on the structure from r²SCAN+rVV10", "program": "dft", "known_error": "In our tests of HSE06 on 19 crystals without moments, the electronic permittivity was typically 2% from the measured one, and at worst 35% too low."}, "notes": ["The indices and the reflectance, at normal incidence, hold well below the gap and above the vibrations, and the polarisability is by Clausius and Mossotti's relation. A single permittivity is a mean over directions, and the single index and the reflectance follow from the mean electronic permittivity. The principal indices are listed lowest first, and the birefringence is their spread.", "Tensors have x along a and y in the plane of a and b, and a Born tensor is that of the atom at its site's listed position, with a row for each direction of the field. An element's sites are numbered in the structure's order.", "The structure's stability wasn't tested in HSE06.", "The remaining notes are on the crystal's structure and ground state.", "The gap in r²SCAN+rVV10 is typically 20 to 30% too narrow, by our tests."], "caution": "Some of these results are doubtful; see the notes after them.", "values": {"electronic_permittivity": 5.94, "refractive_index": 2.44, "principal_refractive_indices": [2.421, 2.436, 2.454], "birefringence": 0.032, "reflectance_below_the_gap": 0.175, "electronic_polarisability_Å3_per_formula_unit": 26.2, "electronic_permittivity_tensor": [[5.87, 0.01, 0.03], [0.01, 5.96, -0.04], [0.03, -0.04, 5.99]], "born_charges_e": [{"site": "Zn", "mean": 2.05, "tensor": [[2.11, 0.4, -0.03], [-0.41, 2.15, 0.02], [-0.07, -0.02, 1.89]]}, {"site": "In1", "mean": 2.81, "tensor": [[2.87, -0.54, 0.05], [0.55, 2.89, 0.03], [0.08, 0.01, 2.68]]}, {"site": "In2", "mean": 2.83, "tensor": [[2.6, 0.2, 0], [-0.2, 2.58, -0.01], [0.02, 0.1, 3.32]]}, {"site": "Se1", "mean": -1.73, "tensor": [[-1.76, 0.4, -0.39], [0.42, -1.66, -0.46], [-0.4, -0.4, -1.79]]}, {"site": "Se2", "mean": -1.76, "tensor": [[-1.65, -0.44, 0.32], [-0.39, -1.79, -0.42], [0.3, -0.4, -1.82]]}, {"site": "S1", "mean": -2.1, "tensor": [[-2.03, -0.41, -0.46], [-0.41, -2.15, 0.49], [-0.34, 0.44, -2.13]]}, {"site": "S2", "mean": -2.11, "tensor": [[-2.15, 0.38, 0.52], [0.44, -2.02, 0.35], [0.41, 0.28, -2.15]]}]}, "structure": {"cell": {"a": 5.554, "b": 5.603, "c": 6.878, "alpha": 113.34, "beta": 113.83, "gamma": 89.97}, "sites": [["Zn", "1a", 0, 0, 0], ["In", "1a", 0.5019, 0.4864, 0.0034], ["In", "1a", 0.7421, 0.2404, 0.5018], ["Se", "1a", 0.1322, 0.6447, 0.7328], ["Se", "1a", 0.9236, 0.8591, 0.2698], ["S", "1a", 0.3499, 0.3689, 0.2528], ["S", "1a", 0.6189, 0.0925, 0.7507]], "relaxed_in": "r²SCAN+rVV10", "starting_structure": "a calculated one from the Open Quantum Materials Database"}, "ground_state": {"method": "r²SCAN+rVV10", "program": "dft", "energy_above_hull_meV_per_atom": 18, "magnetic_order": "none"}, "notes_on_the_results": {"notes": ["Those differ slightly, which adds to the error of any difference between the runs, and can by itself fail a check.", "The field's first k-mesh was too coarse, so HSE06's response is from a finer one."]}, "run_times": {"this_property": ["HSE06 single point (7 atoms, 36 k-points): 25 s on 16 vCPUs (Intel Xeon).", "HSE06 DFPT permittivity and Born charges with their ground state (7 atoms, 36 k-points): 9.8 min on 16 vCPUs (Intel Xeon).", "r²SCAN DFPT permittivity and Born charges with their ground state (7 atoms, 36 k-points): 38 s on 16 vCPUs (Intel Xeon).", "r²SCAN DFPT permittivity and Born charges with their ground state (7 atoms, 96 k-points, 294-point k-mesh for the density and further k-points of its own for the field's response): 67 s on 16 vCPUs (AMD EPYC).", "HSE06 DFPT permittivity and Born charges with their ground state (7 atoms, 100 k-points, further k-points of its own for the field's response): 3.6 min on 32 vCPUs (Intel Xeon).", "Together these used 5.1 vCPU-hours."]}}